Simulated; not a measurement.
{"formula": "In2(SO4)3·5H2O", "space_group": "P-1", "property": "band gap", "method": {"name": "HSE06, without phonons or spin–orbit coupling, but for the values that name the coupling", "program": "dft"}, "values": {"band_gap_eV": 6.33, "gap_type": "direct", "valence_top_at": "Γ", "conduction_bottom_at": "Γ", "least_direct_gap_eV": 6.33, "band_gap_with_spin_orbit_eV": 6.33}, "structure": {"cell": {"a": 5.62, "b": 10.728, "c": 11.366, "alpha": 88.53, "beta": 88.45, "gamma": 79.38}, "sites": [["In", "1a", 0, 0, 0], ["In", "1b", 0, 0, 0.5], ["In", "2i", 0.4106, 0.3869, 0.2575], ["H", "2i", 0.1247, 0.616, 0.1668], ["H", "2i", 0.1532, 0.6202, 0.3085], ["H", "2i", 0.2357, 0.6074, 0.9283], ["H", "2i", 0.3021, 0.5869, 0.5524], ["H", "2i", 0.3413, 0.9387, 0.1613], ["H", "2i", 0.3475, 0.8123, 0.0928], ["H", "2i", 0.3707, 0.4659, 0.8984], ["H", "2i", 0.3699, 0.4473, 0.6072], ["H", "2i", 0.4046, 0.9518, 0.3674], ["H", "2i", 0.4292, 0.8188, 0.4373], ["S", "2i", 0.1252, 0.2922, 0.4948], ["S", "2i", 0.2141, 0.2693, 0.0096], ["S", "2i", 0.3051, 0.912, 0.747], ["O", "2i", 0.0243, 0.6669, 0.0323], ["O", "2i", 0.1153, 0.6698, 0.4487], ["O", "2i", 0.1133, 0.9953, 0.6804], ["O", "2i", 0.1356, 0.3748, 0.3883], ["O", "2i", 0.1587, 0.1593, 0.4551], ["O", "2i", 0.2199, 0.5795, 0.2348], ["O", "2i", 0.2221, 0.2931, 0.1378], ["O", "2i", 0.2114, 0.8872, 0.8672], ["O", "2i", 0.2465, 0.1297, 0.9933], ["O", "2i", 0.2377, 0.8873, 0.1236], ["O", "2i", 0.3408, 0.9065, 0.4344], ["O", "2i", 0.3198, 0.3037, 0.5759], ["O", "2i", 0.3463, 0.5558, 0.8721], ["O", "2i", 0.3647, 0.7877, 0.6873], ["O", "2i", 0.4131, 0.3136, 0.9444], ["O", "2i", 0.399, 0.5349, 0.6126], ["O", "2i", 0.4811, 0.0289, 0.2473]], "relaxed_in": "r²SCAN+rVV10", "starting_structure": "a calculated one from the Materials Project"}, "ground_state": {"method": "r²SCAN+rVV10", "program": "dft", "energy_above_hull_meV_per_atom": 0, "band_gap_eV": 5.04, "magnetic_order": "none"}, "notes_on_the_results": {"notes": ["Spin–orbit coupling doesn't change the gap in r²SCAN on this structure, and so is taken not to change HSE06's."], "on_the_method": {"known_error": "In our tests on 19 crystals other than halides to which it gave over 6 eV, HSE06 missed the measured gap, mostly an edge of absorption, by 0.65 eV on average, and was usually too narrow."}}, "run_times": {"this_property": ["HSE06 single point with band energies (64 atoms, 8 k-points, bands at 5 k-points): 34 s on 32 vCPUs (AMD EPYC).", "r²SCAN single point, 2 runs (64 atoms): 12 s (16 k-points) and 28 s (64 k-points) on 16 vCPUs (AMD EPYC).", "r²SCAN single point with band energies, 2 runs (64 atoms, 16 k-points): 17 s (bands at 22 k-points) and 41 s (bands at 79 k-points) on 16 vCPUs (AMD EPYC).", "r²SCAN+SOC single point with band energies (64 atoms, 16 k-points, with a search for the band edges over many further k-points): 49 s on 16 vCPUs (AMD EPYC).", "Together these used 57 vCPU-minutes.", "Of these, the runs added for a study of the band edges with spin–orbit coupling (methods run: r²SCAN, r²SCAN+SOC) used 39 vCPU-minutes.", "A calculation may also rest on runs that weren't added for it."]}}